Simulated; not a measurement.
{"formula": "YbPO4", "space_group": "I4_1/amd", "property": "relaxed structure and ground state", "method": {"name": "vdW-DF2", "program": "VASP 6.6.1", "in_general": "The crystal is relaxed with density functional theory in VASP, a plane-wave PAW code, using vdW-DF2, a nonlocal van der Waals functional, with spin. DFT starts from a learned potential's guess (PET-MAD or PET-OMat) where that lies near the starting structure, and from the starting structure too where the guess goes far. A few collinear magnetic orders are tried wherever a moment survives, and the relaxation keeps the starting symmetry unless such an order lowers it. All this is at 0 K, for perfectly ordered crystals, without zero-point energy, spin–orbit coupling or a Hubbard U. VASP gives the energies, forces and stresses, and our own optimiser moves the atoms and the cell, with the stress corrected for the finite cutoff.", "caveats": ["The ground state's runs didn't search the filling of the open d or f shell, so a state of lower energy, perhaps with a gap, may have been missed."]}, "notes": ["Yb's 4f electrons are in the valence. Functionals often place such levels poorly, and we haven't tested vdW-DF2 on them."], "caution": "Some of these results are doubtful; see the notes after them.", "structure": {"origin_choice": 2, "cell": {"a": 7.007, "c": 6.167}, "sites": [["Yb", "4a", 0, 0.75, 0.125], ["P", "4b", 0, 0.25, 0.375], ["O", "16h", 0, 0.0757, 0.2159]], "relaxed_in": "vdW-DF2", "starting_structure": "a measured one from the Crystallography Open Database", "before_relaxation": {"space_group": "I4_1/amd", "origin_choice": 2, "cell": {"a": 6.809, "c": 5.964}, "sites": [["Yb", "4a", 0, 0.75, 0.125], ["P", "4b", 0, 0.25, 0.375], ["O", "16h", 0, 0.074, 0.215]]}}, "values": {"volume_Å3_per_atom": 12.62, "density_g_per_cm3": 5.88, "formation_energy_eV_per_atom": -2.866, "band_gap_eV": 0.0, "magnetic_order": "ferromagnetic", "net_spin_moment_μB_per_formula_unit": 1.0, "largest_atomic_spin_moment_μB": 0.81}, "measured": ["Measured at an unlisted temperature: a = 6.809 Å and c = 5.964 Å (Ni et al., American Mineralogist 80, 21, 1995; COD 9001660). The relaxed volume is 9.5% larger. In the measured cell, the relaxed fractional coordinates put every atom within 0.02 Å of its measured place."], "notes_on_the_results": {"notes": ["Relaxed YbPO₄: space group I4_1/amd, 12 atoms in the primitive cell, 12.62 Å³ per atom, 5.88 g/cm³", "Neighbours: Yb has 8 O (4 at 2.35 and 4 at 2.43 Å) [distorted YbO₈ triangular dodecahedron]. P has 4 O at 1.57 Å. O has 1 P at 1.57 Å and 2 Yb at 2.35 and 2.43 Å. The shortest Yb–Yb distance is 3.83 Å.", "DFT ends in this structure both from the starting structure and from a learned potential's guess.", "Formation energy: −2.866 eV per atom, from fcc Yb (space group Fm-3m), black P (space group Cmce; measured enthalpies usually start from red P or else from white P, which lies higher) and O₂ molecules.", "Magnetism: ferromagnetic, with a net moment of 1.00 μB per formula unit (μ₀M = 0.154 T). The moments within atomic spheres, whose radii are about 0.4 of each atom's shortest bond and so grow with it, are Yb 0.81, O 0.04 μB.", "This is the lowest state found from 17 collinear starts. On one structure close to the final one, rougher runs with fewer k-points give the states these energies in meV per Yb, by the share of Yb–Yb pairs that are opposed: all at 3.81 Å and all at 3.84 Å, 0.0; parallel, 0; none at 3.81 Å and half at 3.84 Å, +15.4; half at 3.81 Å and none at 3.84 Å, +16.3. With each relaxed and with the full k-points, the best other state lies 21 meV per Yb higher. The list leaves out further states, from +19.3 up.", "The starting symmetry leaves electrons in a partly filled degenerate level, so strains that split it were tried too, and led to this state.", "Parallel spins gain 6.7 meV per Yb on leaving the crystal's symmetry, under which the electrons share a degenerate level's orbitals equally. That comes from filling some of those orbitals rather than others, together with the distortion, and mostly from the filling if the atoms hardly move.", "Spin–orbit coupling, which is left out here, splits an f shell's levels by itself, so the real crystal may have no such gain and no such distortion.", "That distortion shifts atoms by up to 0.02 Å, which is averaged out in the structure above. Before that averaging, Yb has 8 O at 2.34 to 2.45 Å.", "Band gap (vdW-DF2): none, so it is a metal. The density of states at the Fermi level, averaged over about 0.1 eV, is 1.30 per eV per atom. Its spin polarisation is 100%, in favour of the minority spin. It is a half-metal: the majority spin has a gap of 5.55 eV, with the Fermi level 0.32 eV above the gap's lower edge."]}, "run_times": {"this_calculation": ["VASP, vdW-DF2 single point, 16 runs (12 atoms): from 91 s (32 k-points, spin-polarised, light settings) to 25 min (96 k-points, spin-polarised, light settings) on 16 vCPUs, summing to 2.2 h.", "VASP, vdW-DF2 single point, 12 runs (24 atoms, spin-polarised): from 7.6 min (48 k-points, light settings) to 2.8 h (144 k-points) on 32 vCPUs, summing to 9.9 h.", "The learned potential PET-OMat, finite-difference Hessian to precondition DFT's relaxation, 13 runs: from 7 s (12 atoms) to 16 s (24 atoms) on 4 vCPUs, summing to 2.2 min.", "VASP, vdW-DF2 relaxation, 10 runs (12 atoms, spin-polarised): from 7.5 min (4×4×4 k-mesh, 4 steps) to 73 min (5×5×5 k-mesh, 7 steps) on 16 vCPUs, summing to 7.2 h.", "VASP, vdW-DF2 relaxation, 4 runs (24 atoms, spin-polarised): from 52 min (75 k-points, 4 steps) to 5.4 h (75 k-points, 10 steps) on 32 vCPUs, summing to 15 h.", "VASP, vdW-DF2 single point with band energies, 3 runs (12 atoms, 288 k-points, bands at 163 k-points, spin-polarised): 10 to 47 min each on 16 vCPUs (AMD EPYC), summing to 74 min.", "Together these used 966 vCPU-hours."]}}